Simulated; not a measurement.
{"formula": "Ag2SeO4", "space_group": "Fddd", "property": "electric field gradients and quadrupole couplings", "method": {"name": "r²SCAN", "program": "dft", "known_error": "In our tests on 74 crystals, 83 quadrupole couplings of various elements lay typically 10% from the measured ones, and within 25% four times in five, though small ones can be far off."}, "notes": ["The gradients are for atoms at rest. Vzz is the tensor's principal value of largest size. A coupling is the size of eQVzz/h, for the isotope's tabulated quadrupole moment Q (Stone, IAEA, INDC(NDS)-0833, 2021).", "The remaining notes are on the crystal's structure and ground state.", "r²SCAN puts Cu's and Ag's filled d levels too high, so such a compound's gap is typically 0.8 to 1.5 eV too narrow, and can close."], "caution": "The crystal's structure or ground state is in some doubt; see the notes after the results.", "values": {"sites": {"Ag": {"Vzz_1e21_V_per_m2": -7.03, "asymmetry": 0.22}, "Se": {"Vzz_1e21_V_per_m2": -0.196, "asymmetry": 0.54}, "O": {"Vzz_1e21_V_per_m2": 17.0, "asymmetry": 0.2, "Vzz_axis": "towards a neighbouring Se", "isotope": "17O", "quadrupole_coupling_size_MHz": 10.5, "highest_NQR_line_MHz": 3.13}}}, "structure": {"origin_choice": 2, "cell": {"a": 5.819, "b": 11.057, "c": 12.827}, "sites": [["Ag", "16f", 0.125, 0.4271, 0.125], ["Se", "8a", 0.125, 0.125, 0.125], ["O", "32h", 0.0347, 0.2856, 0.4491]], "relaxed_in": "r²SCAN", "starting_structure": "a measured one from the Crystallography Open Database"}, "ground_state": {"method": "r²SCAN", "program": "dft", "energy_above_hull_meV_per_atom": 0, "magnetic_order": "none"}, "notes_on_the_results": {"notes": ["By Löwdin's projections, O's p orbital along the axis of Vzz holds 1.37 electrons, and the two across it 1.81 each on average. These counts move charge from anions to cations, so they compare only between sites with like neighbours, and to about 0.03 electron. They can explain a change of tens of percent in a gradient, but no smaller one.", "The remaining notes are on the crystal's structure and ground state.", "Its cell's b ends 6% longer than in the measured structure from which it began, which is beyond the usual error."]}, "run_times": {"this_property": ["r²SCAN single point with electric field gradients (14 atoms, 240 k-points): 19 s on 4 vCPUs (Intel Xeon).", "r²SCAN single point (14 atoms, 240 k-points): 17 s on 4 vCPUs (AMD EPYC).", "Together these used 2.4 vCPU-minutes."]}}